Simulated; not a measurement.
{"formula": "Rb2YInI6", "space_group": "R3", "property": "phonon spectrum", "method": {"name": "harmonic phonons by finite displacements in r²SCAN+rVV10", "program": "Our DFT code for the forces and phonopy 4.13 for the interpolation, with our own scripts for the force constants and sums", "known_error": "In our tests of r²SCAN, 11 of 136 crystals with a measured structure had an imaginary mode, and in 7 crystals whose lowest mode was at 20i to 73i cm⁻¹, VASP's lay within 9 cm⁻¹ of it."}, "notes": ["The LO–TO splitting is from Born charges and ε∞ found by perturbation theory in our DFT code with r²SCAN.", "The optical frequencies at Γ are without the shift of the longitudinal modes.", "The zone's boundary is listed only where a wave doubles the cell.", "A negative frequency is an imaginary one.", "Wavevectors q are in the reciprocal axes of the conventional cell.", "The values leave out spin–orbit coupling.", "The remaining notes are on the crystal's structure and ground state.", "The gap of a halide in r²SCAN+rVV10 is typically 25 to 35% too narrow, by our tests."], "caution": "Some of these results are doubtful; see the notes after them.", "structure": {"cell": {"a": 8.899, "c": 20.082}, "sites": [["Rb", "3a", 0, 0, 0], ["Rb", "3a", 0, 0, 0.4837], ["Y", "3a", 0, 0, 0.7202], ["In", "3a", 0, 0, 0.2254], ["I", "9b", 0.0242, 0.4187, 0.4694], ["I", "9b", 0.084, 0.7132, 0.2984]], "relaxed_in": "r²SCAN+rVV10", "starting_structure": "a calculated one from the Alexandria database"}, "values": {"has_imaginary_modes": true, "most_imaginary_frequency_cm-1": -7, "most_imaginary_at": "q = (1/4, 1/2, 1/2)", "highest_frequency_cm-1": 181, "optical_frequencies_at_gamma_cm-1": [21, 21, 21, 29, 29, 36, 38, 44, 44, 47, 49, 49, 54, 63, 72, 72, 77, 78, 78, 84, 84, 100, 100, 122, 151, 156, 156], "highest_longitudinal_frequency_at_gamma_cm-1": 181, "frequencies_at_zone_boundary_cm-1": {"q = (1/2, 0, 1/2)": [-6, -3, 15, 18, 22, 29, 33, 34, 36, 40, 41, 49, 51, 53, 62, 65, 66, 69, 73, 74, 77, 80, 81, 83, 93, 94, 125, 156, 159, 180], "q = (0, 1/2, 1)": [0, 12, 15, 18, 21, 24, 27, 33, 34, 39, 40, 44, 46, 48, 51, 56, 65, 74, 76, 77, 78, 80, 84, 84, 100, 109, 122, 154, 158, 161], "q = (0, 0, 3/2)": [11, 12, 12, 16, 27, 27, 35, 35, 40, 44, 44, 45, 53, 60, 63, 63, 68, 68, 70, 71, 76, 76, 80, 80, 94, 94, 121, 158, 158, 179]}, "dispersion_cm-1": {"(ζ, 0, 0)": {"ζ = 0": [0, 0, 0, 21, 21, 21, 29, 30, 36, 38, 44, 47, 48, 49, 49, 54, 63, 72, 77, 78, 78, 82, 84, 92, 100, 100, 122, 151, 156, 181], "ζ = 5/8*": [-6, 9, 16, 20, 23, 26, 30, 33, 36, 41, 42, 46, 50, 53, 58, 62, 65, 71, 73, 75, 78, 80, 81, 84, 94, 99, 123, 158, 159, 173], "ζ = 3/4*": [-3, 12, 16, 20, 24, 25, 29, 33, 37, 41, 45, 46, 48, 53, 59, 65, 67, 69, 70, 76, 76, 79, 80, 84, 93, 100, 122, 157, 159, 174], "ζ = 3/2": [0, 12, 15, 18, 21, 24, 27, 33, 34, 39, 40, 44, 46, 48, 51, 56, 65, 74, 76, 77, 78, 80, 84, 84, 100, 109, 122, 154, 158, 161]}, "(ζ, ζ, 0)": {"ζ = 0": [0, 0, 0, 21, 21, 21, 29, 30, 36, 38, 44, 47, 48, 49, 49, 54, 63, 72, 77, 78, 78, 82, 84, 92, 100, 100, 122, 151, 156, 181], "ζ = 1/3*": [-4, 11, 14, 19, 22, 25, 28, 34, 36, 37, 42, 46, 48, 53, 57, 59, 63, 72, 75, 76, 78, 80, 82, 85, 94, 102, 123, 156, 159, 170], "ζ = 1/2": [0, 12, 15, 18, 21, 24, 27, 33, 34, 39, 40, 44, 46, 48, 51, 56, 65, 74, 76, 77, 78, 80, 84, 84, 100, 109, 122, 154, 158, 161]}, "(0, 0, ζ)": {"ζ = 0": [0, 0, 0, 21, 21, 26, 29, 29, 36, 43, 44, 44, 48, 49, 49, 54, 67, 72, 72, 78, 78, 82, 84, 84, 100, 100, 122, 156, 156, 178], "ζ = 3/4*": [8, 12, 16, 19, 22, 24, 33, 33, 33, 42, 43, 46, 51, 54, 55, 55, 66, 71, 73, 77, 77, 79, 82, 83, 96, 97, 122, 157, 158, 178], "ζ = 3/2": [11, 12, 12, 16, 27, 27, 35, 35, 40, 44, 44, 45, 53, 60, 63, 63, 68, 68, 70, 71, 76, 76, 80, 80, 94, 94, 121, 158, 158, 179]}}, "density_of_states": {"bin_width_cm-1": 10, "percent_of_modes": [4, 8, 9, 10, 11, 8, 6, 15, 7, 5, 2, 0, 3, 0, 0, 7, 1, 2, 0], "percent_imaginary": 1.2}, "mean_frequency_cm-1": null, "zero_point_energy_meV_per_atom": null, "vibrational_entropy_J_per_K_mol_atoms": null, "isochoric_heat_capacity_J_per_K_mol_atoms": null}, "ground_state": {"method": "r²SCAN+rVV10", "program": "our DFT code", "energy_above_hull_meV_per_atom": 44, "magnetic_order": "none"}, "notes_on_the_results": {"notes": ["The force constants are from frozen waves at 4 distinct wavevectors, on a superlattice that is at least 16 Å across. One more wave was calculated, where the interpolation was imaginary. 2 further waves were calculated apart, and the interpolation doesn't use them.", "There are imaginary modes at 4 of the 7 wavevectors that were calculated. The lowest calculated mode is 7i cm⁻¹ at q = (1/4, 1/2, 1/2). It has 67% of its kinetic energy on I and 25% on Rb. Rb moves furthest. So the crystal would probably distort at 0 K, unless zero-point motion prevents it. Heat can make such a structure stable, which harmonic phonons can't show.", "The sums over the modes don't count as values, since they need every mode to be real. With every imaginary mode, which is 1.2% of all, taken as a real one of the same size, the sums over the zone give a mean frequency of 65 cm⁻¹, a zero-point energy of 12.1 meV per atom, and at 298 K an entropy of 60.6 and a heat capacity of 24.7 J/(K·mol of atoms). The lowest gap in the spectrum runs from 109 to 121 cm⁻¹.", "The dispersion's lines are in the reciprocal axes of the conventional cell, and run from Γ up to the wave that doubles the primitive cell. A point with * is interpolated, which is least sure for the lowest branches, and can make a real mode imaginary. At ζ = 0 the longitudinal modes have their shift for that direction. Here the interpolation may well make the lowest modes too soft."]}, "run_times": {"this_property": ["Our DFT code, r²SCAN+rVV10 single point, 4 runs (10 atoms): from 24 s (4×4×4 k-mesh) to 43 s (48 k-points) on 4 vCPUs (Intel Xeon), summing to 2.4 min.", "Our DFT code, r²SCAN+rVV10 single point, 182 runs: from 12 s (10 atoms, 4×4×4 k-mesh) to 1.9 min (20 atoms, 32 k-points) on 16 vCPUs (Intel Xeon), summing to 2.5 h.", "Our DFT code, r²SCAN DFPT permittivity and Born charges with their ground state (10 atoms, 50 k-points, further k-points of its own for the field's response): 37 s on 16 vCPUs (Intel Xeon).", "phonopy, phonon spectrum and thermal properties from given force constants (10 atoms): 2 s on 4 vCPUs (Intel Xeon).", "phonopy, phonon density of states from given force constants (10 atoms): 2 s on 4 vCPUs (AMD EPYC).", "phonopy, phonon dispersion from given force constants (10 atoms): 2 s on 4 vCPUs (AMD EPYC).", "Together these used 41 vCPU-hours."]}}